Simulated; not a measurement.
{"formula": "Ti5MoNi4", "space_group": "P4/mmm", "property": "magnetic moments under pressure", "method": {"name": "r²SCAN, from cells of slightly less and more volume with the shape and atoms relaxed, at 0 K", "program": "dft", "known_error": "In our tests of r²SCAN on three strongly magnetic metals, the net moment's fall with pressure was within 12% of the measured one in two of them, but three times too small in YFe₂, and in 29 crystals whose d ln m/d ln V was 1 or more, another meta-GGA found no magnetic order in half, and typically differed by a factor of two in the rest."}, "notes": ["The remaining notes are on the crystal's structure and ground state.", "r²SCAN can give a metal moments that are too large, or that the real one lacks, and can choose the wrong order."], "structure": {"cell": {"a": 3.093, "c": 14.502}, "sites": [["Ti", "1a", 0, 0, 0], ["Ti", "2g", 0, 0, 0.1951], ["Ti", "2g", 0, 0, 0.3961], ["Mo", "1d", 0.5, 0.5, 0.5], ["Ni", "2h", 0.5, 0.5, 0.0978], ["Ni", "2h", 0.5, 0.5, 0.2891]], "relaxed_in": "r²SCAN", "starting_structure": "a calculated one from the Alexandria database"}, "values": {"log_moment_slope_with_log_volume": 2.48, "hydrostatic_bulk_modulus_GPa": 167}, "ground_state": {"method": "r²SCAN", "program": "dft", "energy_above_hull_meV_per_atom": 54, "magnetic_order": "antiferromagnetic"}, "notes_on_the_results": {"notes": ["With 2% less and more volume (steps of 0.02 in ln V), and the shape and atoms relaxed, in the same magnetic order, the pressure changes by +3.47 and −3.20 GPa, which is a bulk modulus of 167 GPa. Each 1% of volume changes a by 0.31% and c by 0.38%.", "The integral of the spin density's size, which is 0.21 μB per atom, changes by −4.73% when squeezed and by +5.20% when stretched, so d ln m/d ln V is 2.48."]}, "run_times": {"this_property": ["r²SCAN relaxation in a fixed cell, 7 runs (20 atoms, 324 k-points, spin-polarised): from 23 s (1 step) to 3.4 min (3 steps) on 16 vCPUs, summing to 11 min."]}}